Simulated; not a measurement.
{"formula": "Ag2ZnIn2S5", "space_group": "Cm", "property": "point defect", "of": {"defect": "Sn on In's site", "site": ["In", "2a", 0.6032, 0, 0.6118]}, "method": {"name": "r²SCAN supercell at one k-point, searched from several starting structures in PBEsol, corrected for its size, and set against HSE06's band edges", "program": "VASP 6.6.1, with our DFT code for the band edges and the permittivity, and pydefect 0.10.1 for the correction", "known_error": "Twenty donors' levels were 0.15 eV from measured ones on average, but the seven deeper than 0.1 eV were 0.4 off and the worst 1.4; formation energies were 0.5 eV off for Schottky and Frenkel pairs, nearly all in halides, and a like calculation of neutral oxygen vacancies was 0.8 eV off."}, "notes": ["Charges from +1 to −1 were calculated, in a supercell of 50 atoms whose images lie 9.9 Å apart. There, at one mean-value k-point, away from Γ, VASP relaxed twelve defect structures with PBEsol, and then, with r²SCAN, the best at each charge that the defect held. A relaxation stops, often at its first step in the second functional, once it is predicted to gain under 4 meV more in the first or 8 meV in the second, and that gain is counted. One that runs out of steps may have up to 50 meV left. The size correction (after Kumagai and Oba) uses a static permittivity of 9.2 to 10.2 by axis. Of two sites it is on the one that is lowest at a charge of +1, by 0.32 eV in PBEsol. Its other charges were started only there, and on another site its levels may differ.", "Only the nearest neighbours are listed, so longer bonds may be left out.", "The remaining notes are on the crystal's structure and ground state.", "r²SCAN puts Cu's and Ag's filled d levels too high, so such a compound's gap is typically 0.6 to 1.1 eV too narrow, and can close."], "caution": "Some of these results are doubtful; see the notes after them.", "values": {"host_band_gap_eV": 1.24, "stable_charges": [1, 0], "further_charges_may_be_stable": true, "transition_levels": [{"charges": "+1/0", "above_valence_band_eV": null, "below_conduction_band_eV": null}], "formation_energy_with_fermi_level_at_valence_band_top_eV": {"+1": -0.42, "0": null, "-1": 2.37}, "formation_energy_with_fermi_level_in_mid_gap_eV": 0.21, "growth_for_these_energies": {"favours_the_defect": "most", "chemical_potentials_from_elements_at_0_K_eV": {"Sn": -0.33, "In": -1.0}, "in_equilibrium_with": ["the phases into which the crystal would decompose, in its place", "elemental Ag", "solid AgInS₂ from the Materials Project", "solid AgInSnS₄ from the Materials Project"]}, "unpaired_electrons": {"+1": 0, "0": 1}}, "structure": {"cell": {"a": 20.972, "b": 3.984, "c": 5.849, "beta": 106.12}, "sites": [["Ag", "2a", 0, 0, 0], ["Ag", "2a", 0.2118, 0, 0.206], ["Zn", "2a", 0.4117, 0, 0.4127], ["In", "2a", 0.6032, 0, 0.6118], ["In", "2a", 0.8092, 0, 0.8003], ["S", "2a", 0.1066, 0, 0.8678], ["S", "2a", 0.3167, 0, 0.067], ["S", "2a", 0.5033, 0, 0.2746], ["S", "2a", 0.7061, 0, 0.4747], ["S", "2a", 0.903, 0, 0.6209]], "relaxed_in": "r²SCAN", "starting_structure": "a calculated one, made by putting other elements into a structure from the Materials Project or the Crystallography Open Database and relaxing it with the learned potential PET-OMat"}, "ground_state": {"method": "r²SCAN", "program": "our DFT code", "energy_above_hull_meV_per_atom": 21, "magnetic_order": "none"}, "notes_on_the_results": {"notes": ["Aligned by the mean electrostatic potential, HSE06's valence-band top lies 0.47 eV below r²SCAN's, and its conduction-band bottom 0.18 eV above r²SCAN's, whose gap is 0.60 eV with the supercell's settings. Unless it is said below, a deep level stays put while those edges move, so its depth changes by that edge's shift.", "It isn't known whether the defect can turn negative.", "At a charge of +1, it has 4 S at 2.40 to 2.45 Å, where In had 4 S at 2.45 to 2.50 Å. At a charge of 0 the defect has the localised electron. 26% of its orbital is on one Sn, with 50% in all on four S nearby. The Sn's 4 bonds to S, of 2.40 to 2.45 Å, lengthen by between 0.14 and 0.17 Å.", "At a charge of −1 it or the atoms near it can rearrange, but the best such structure that was found misses being stable by 0.44 eV where it comes nearest: it has 4 S at 2.68 to 2.76 Å, where In had 4 S at 2.45 to 2.50 Å, and lies 0.4 Å off the site.", "These energies put the crystal 21 meV per atom above its competing phases of other formulas, which is within the functional's error, so it is taken as level with them, which narrows the chemical potentials' range or fixes them.", "These further numbers aren't settled. The distortion that traps the electron costs 0.55 eV, so that its light would peak at 0.56 eV.", "At a charge of 0 the electron is loosely trapped. In our tests such ones came out up to 1.1 eV deeper than in HSE06, so that charge's energy and levels aren't settled.", "These numbers aren't settled, and are only for information. With the Fermi level at the valence-band top, the formation energy came out at 0.69 eV at a charge of 0. A localised carrier's energy is from an orbital of the distorted cell without it, and moves with its band edge from r²SCAN to HSE06. Counted from the valence-band top, the runs put the level (+1/0) at 1.11 eV.", "With the Fermi level less than 0.42 eV above the valence-band top its energy is below zero, so it would form until it had pushed the Fermi level back."]}, "run_times": {"this_property": ["Our DFT code, r²SCAN single point (10 atoms, 40 k-points): 11 s on 4 vCPUs (Intel Xeon Platinum 8259CL).", "Our DFT code, HSE06 single point (10 atoms, 100 k-points): 4.2 min on 16 vCPUs (AMD EPYC).", "Our DFT code, r²SCAN single point with band energies (10 atoms, 100 k-points, bands at 4 k-points): 17 s on 4 vCPUs (AMD EPYC).", "Our DFT code, r²SCAN DFPT Γ-point phonons, permittivity and Born charges with their ground state (10 atoms, 160 k-points, further k-points of its own for the field's response): 12 min on 4 vCPUs (Intel Xeon Platinum 8124M).", "pydefect, finite-size charge corrections, 16 runs: 2 to 3 s each on 4 vCPUs, summing to 41 s.", "Its runs, timed or not, include those on the perfect crystal, and any on an element, but not those behind its hull of competing phases."]}}